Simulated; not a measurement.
{"formula": "Sc3Co4Ga2", "space_group": "C2/m", "property": "relaxed structure and formation energy", "method": {"name": "r²SCAN", "program": "dft", "known_error": "On magnetic metals in our tests, it missed measured formation enthalpies by 0.08 eV per atom and volumes by 2% on average. Its competing phases and elements may have used any of our builds. Put on one zero, their energies agreed within 0.13 meV per atom in nine of ten, but about one magnetic run in fifty ended in another state."}, "notes": ["A learned potential took the relaxation's first steps, and DFT finished it. No distortion of lower symmetry was looked for, except any that an order of spins or orbitals brings, so the crystal may be unstable against one.", "The hull is built from a list of measured and predicted phases of these elements, in the same method. Most of those were relaxed by a learned potential and then loosely by DFT, which in a few left the potential's cell as it was.", "In our tests the cohesive energies of 22 transition metals missed by 0.4 eV per atom on average, and a compound carries its elements' errors in proportion.", "The states at the Fermi level are averaged over about 0.1 eV.", "A label such as Sc1 counts that element's sites, in the structure's order.", "The formation energy is relative to hcp Sc (ferromagnetic in r²SCAN, unlike the real metal; the moments lower that metal by about 40 meV per Sc atom), ferromagnetic fcc Co (lower in r²SCAN than its usual form) and α-Ga.", "Our list of phases has no other structure of this formula, so none was compared.", "r²SCAN puts the magnetic metals Cr, Fe and Co too low in energy beside many of their compounds, so one that has been made can seem unstable, most of all where that element is among its competing phases. In our tests, the formation energies of CoSb, Co₂P, Zr₂Co, HfCo₂, FeGe, FeSi and Cr₃Si lay about 0.1 to 0.2 eV per atom above measured ones, but those of Pt's alloys with Cr or Fe (CrPt₃, FePt, FePt₃ and Fe₃Pt) lay about as far below.", "r²SCAN can give a metal moments that are too large, or that the real one lacks, and can choose the wrong order."], "values": {"formation_energy_eV_per_atom": -0.307, "energy_above_hull_meV_per_atom": 142, "cohesive_energy_eV_per_atom": 4.38, "band_gap_eV": 0.0, "states_at_fermi_level_per_eV_per_atom": 0.63, "unenhanced_sommerfeld_coefficient_mJ_per_K2_per_mol_of_atoms": 1.49, "density_g_per_cm3": 5.87, "volume_Å3_per_atom": 16.04, "magnetic_order": "ferromagnetic", "kind_of_order_is_decided_in_this_method": true, "net_moment_μB_per_formula_unit": 4.94, "dimensions_of_bonding": 3, "is_polar": false, "nearest_neighbours_Å": {"Co–Co": 2.27, "Co–Ga": 2.41, "Sc–Co": 2.51}, "neighbours": {"Sc1": "8 Co (2 at 2.51, 4 at 3.04 and 2 at 3.16 Å, the nearest two 180° apart), 2 Ga at 3.04 Å and 4 Sc at 3.62 Å [4 more Ga at 3.50 Å]", "Sc2": "6 Co at 2.72 to 2.87 Å, 4 Ga (1 at 2.89, 1 at 2.91 and 2 at 3.01 Å) and 5 Sc (1 at 3.14, 2 at 3.37 and 2 at 3.62 Å)", "Co1": "2 Co at 2.27 and 2.50 Å, 2 Ga at 2.43 Å and 6 Sc at 2.72 to 3.16 Å", "Co2": "3 Co (2 at 2.40 and 1 at 2.50 Å), 3 Ga (2 at 2.41 and 1 at 2.43 Å) and 4 Sc (1 at 2.51, 1 at 2.85 and 2 at 3.04 Å)", "Ga": "5 Co (2 at 2.41 and 3 at 2.43 Å) and 5 Sc at 2.89 to 3.04 Å"}, "lowest_mixture_of_other_formulas": [{"formula": "Sc2Co3Ga", "space_group": "P6_3/mmc", "share_of_atoms": 0.857, "formation_energy_eV_per_atom": -0.416, "structure_is_from": "OQMD"}, {"formula": "Sc3CoGa5", "space_group": "P-62m", "share_of_atoms": 0.143, "formation_energy_eV_per_atom": -0.651, "structure_is_by_analogy": true}], "energy_above_that_mixture_meV_per_atom": 142}, "structure": {"cell": {"a": 9.18, "b": 4.107, "c": 7.814, "beta": 101.47}, "sites": [["Sc", "2a", 0, 0, 0], ["Sc", "4i", 0.3785, 0, 0.6163], ["Co", "4i", 0.0846, 0, 0.6274], ["Co", "4i", 0.2521, 0, 0.9216], ["Ga", "4i", 0.3042, 0, 0.2394]], "relaxed_in": "r²SCAN", "before_relaxation": {"source": "a calculated one from the Alexandria database", "space_group": "C2/m", "cell": {"a": 9.028, "b": 4.029, "c": 7.779, "beta": 96.36}, "sites": [["Sc", "2a", 0, 0, 0], ["Sc", "4i", 0.3708, 0, 0.6189], ["Co", "4i", 0.0791, 0, 0.6256], ["Co", "4i", 0.2664, 0, 0.9168], ["Ga", "4i", 0.3203, 0, 0.2302]]}}, "run_times": {"relaxation_and_ground_state": ["The learned potential PET-OMat, first guess at the structure, which DFT may not use (9 atoms): 7 s on 4 vCPUs (Intel Xeon).", "r²SCAN single point, 3 runs: from 18 s (9 atoms, 72 k-points, spin-polarised) to 33 s (18 atoms, 36 k-points, spin-polarised) on 4 vCPUs (Intel Xeon), summing to 78 s.", "r²SCAN single point, 24 runs (spin-polarised): from 11 s (9 atoms, 300 k-points, light settings) to 95 s (18 atoms, 384 k-points) on 16 vCPUs, summing to 13 min.", "r²SCAN relaxation, 7 runs (spin-polarised): from 14 s (9 atoms, 240 k-points, 4 steps) to 2.6 min (18 atoms, 144 k-points, 8 steps) on 16 vCPUs, summing to 8.6 min.", "r²SCAN single point, 5 runs (spin-polarised, light settings): from 42 s (18 atoms, 150 k-points) to 6.4 min (9 atoms, 300 k-points) on 16 vCPUs (Intel Xeon), summing to 11 min.", "r²SCAN single point with band energies (9 atoms, 768 k-points, bands at 432 k-points, spin-polarised): 20 s on 16 vCPUs (AMD EPYC).", "Together these used 8.7 vCPU-hours."]}}